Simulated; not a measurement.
{"formula": "NaBeInCl4", "space_group": "P2_1/m", "property": "refractive index and optical absorption", "method": {"name": "r²SCAN+rVV10 by independent particles, moved to HSE06's gap, without excitons, local fields, phonons or spin–orbit coupling", "program": "dft", "known_error": "In our tests on 54 crystals with direct gaps over 1.2 eV, it missed the refractive index measured below the gap by 3% on average, while Abbe numbers were about a quarter too high, and absorption near the edge was often only half the measured."}, "notes": ["The onsets rest on HSE06's gap, which is too narrow in such halides, and leave out excitons, which lower a real edge and so take back part of that error. In our tests on five, that gap lay from 1.5 eV under the measured edge of absorption to 0.3 above it.", "Coordinates of k are in the reciprocal axes of the conventional cell.", "The remaining notes are on the crystal's structure and ground state.", "The gap of a halide in r²SCAN+rVV10 is typically 25 to 35% too narrow, by our tests."], "values": {"refractive_index_at_long_wavelengths": 1.85, "electronic_permittivity": 3.41, "refractive_index_at_589_nm": 1.9, "refractive_index_at_589_nm_by_polarisation": {"at 5° from a": 1.87, "along b": 1.9, "nearly perpendicular to the ab plane": 1.92}, "birefringence_at_long_wavelengths": 0.047, "birefringence_at_589_nm": 0.051, "abbe_number": 25, "onset_of_direct_absorption_at_1_per_μm_eV": 4.86, "onset_above_band_gap_eV": 0.35, "onset_of_direct_absorption_at_10_per_μm_eV": 4.94, "direct_absorption_at_589_nm_per_μm": 0, "efficiency_of_an_ideal_solar_cell_0.5_μm_thick_by_direct_absorption_percent": 0.0}, "structure": {"cell": {"a": 6.253, "b": 6.638, "c": 8.506, "beta": 109.62}, "sites": [["Na", "2e", 0.224, 0.25, 0.051], ["Be", "2e", 0.7945, 0.25, 0.1864], ["In", "2e", 0.2723, 0.25, 0.582], ["Cl", "2e", 0.5934, 0.25, 0.9444], ["Cl", "2e", 0.6123, 0.25, 0.3426], ["Cl", "4f", -0.0014, 0.5055, 0.7706]], "relaxed_in": "r²SCAN+rVV10", "starting_structure": "a calculated one from the Alexandria database"}, "ground_state": {"method": "r²SCAN+rVV10", "program": "dft", "energy_above_hull_meV_per_atom": 10, "magnetic_order": "none"}, "notes_on_the_results": {"notes": ["Every transition is moved up by 0.59 eV, which makes the least direct gap 4.86 eV, as in HSE06. The band gap in HSE06 is 4.50 eV, and without phonons nothing is absorbed between the two.", "The transition across r²SCAN+rVV10's least direct gap, at a point near k = (0.43, 0.45, 0.04), is allowed: its Kane energy 2|p|²/m is 1.59 eV, as a mean over polarisations. That is summed over the 2 transitions within about 0.03 eV of the lowest. Another strong transition lies only 0.07 eV higher, and isn't counted.", "The polarisations' onsets lie close together: their spread, from where one reaches 1 per μm to where all do, is 0.05 eV.", "Up to 12 eV, the mean ε₂, smoothed by 0.1 eV, has peaks of 5.0 at 6.2 eV and 4.2 at 10.8 eV."]}, "run_times": {"this_property": ["HSE06 single point with band energies (14 atoms, 3×3×3 k-mesh, bands at 10 k-points): 33 s on 16 vCPUs (Intel Xeon).", "r²SCAN+rVV10 single point with independent-particle optics (14 atoms, 60 k-points, 114 bands, k·p interpolation between the k-points): 1.8 min on 4 vCPUs (Intel Xeon).", "r²SCAN+rVV10 single point with independent-particle optics (14 atoms, 60 k-points, 1 k-point for the optics, 32 empty bands): 57 s on 4 vCPUs (Intel Xeon).", "Together these used 20 vCPU-minutes."]}}